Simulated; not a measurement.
{"formula": "LiSbP4O12", "space_group": "C2/c", "property": "Bader charges", "method": {"name": "r²SCAN, with Bader's analysis of the density", "program": "our DFT code", "known_error": "In our tests on over 100 crystals, our DFT code's and VASP's mean charges of an element differed by 0.01 e in the median, and by about 0.3 e at most, in perchlorates, where our DFT code's match a calculation with all the electrons."}, "notes": ["Sites are numbered by element in the order of the structure's list, and are given only where an element's atoms differ by 0.05 e or more.", "A Bader charge is not an oxidation state: in a salt it's usually smaller, and in an alloy it also counts how the atoms share the space.", "Our own script averages the atoms' charges, and gives any maximum of the density on a bond between two like atoms of a non-metal or metalloid to those atoms.", "The values leave out spin–orbit coupling.", "The remaining notes are on the crystal's structure and ground state.", "The gap in r²SCAN is typically 20 to 30% too narrow, by our tests.", "With spin–orbit coupling a gap in r²SCAN is usually too narrow, so it needn't be nearer the real one than the gap without."], "structure": {"cell": {"a": 16.297, "b": 7.003, "c": 9.765, "beta": 125.82}, "sites": [["Li", "4e", 0, 0.1887, 0.25], ["Sb", "4e", 0, 0.6666, 0.25], ["P", "8f", 0.1398, 0.0608, 0.6208], ["P", "8f", 0.1441, 0.3509, 0.1921], ["O", "8f", 0.0676, 0.4109, 0.2243], ["O", "8f", 0.067, 0.0245, 0.4371], ["O", "8f", 0.1259, 0.2242, 0.7024], ["O", "8f", 0.1229, 0.3982, 0.0252], ["O", "8f", 0.1537, 0.1275, 0.2263], ["O", "8f", 0.2497, 0.0739, 0.6559]], "relaxed_in": "r²SCAN", "starting_structure": "a calculated one from the Materials Project"}, "values": {"mean_charges_e": {"Li": 0.91, "Sb": 2.24, "P": 3.88, "O": -1.56}, "charges_of_unlike_sites_e": {"O1": -1.53, "O2": -1.57, "O3": -1.53, "O4": -1.51, "O5": -1.61, "O6": -1.6}, "mean_basin_volumes_Å3": {"Li": 3.0, "Sb": 15.6, "P": 2.8, "O": 16.0}}, "ground_state": {"method": "r²SCAN", "program": "our DFT code", "energy_above_hull_meV_per_atom": 0, "magnetic_order": "none"}, "run_times": {"this_property": ["Our DFT code, r²SCAN single point with Bader charges (36 atoms, 96 k-points): 34 s on 16 vCPUs (Intel Xeon)."]}}